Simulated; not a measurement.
{"formula": "ScMg2Ni", "space_group": "Cmcm", "property": "orbital make-up of the electronic states", "method": {"name": "r²SCAN, with Löwdin's projections of the states", "program": "our DFT code", "known_error": "In our tests on 61 crystals, our DFT code and VASP agreed within 0.05 eV on a centre and 1 point on a share nine times in ten, but another choice of orbitals often changes a share by 10 to 60% of itself, and typically moves a centre by 0.1 eV, or by 0.3 for an early metal's d and 0.7 for a metal's p."}, "notes": ["Our DFT code projects the states on free atoms' orbitals, made orthogonal by Löwdin's method, and our own script averages over energy, so counts and shares are approximate.", "A shell's centre is the mean energy of the middle 80% of its filled states, over all its element's atoms, and its marks are the means around their 10% and 90% points. Its count includes its share of the bonds, so a formally empty shell has one too.", "Energies are from the Fermi level, and states are counted down to −12 eV, or −17 for Sc 3d. A shell may have gaps between its marks, so its centre is a mean and needn't be a level. Weight in a distant band can pull a mark far out, and the centre too.", "Densities of states are of both spins, and are converged to about 5%, except beside narrow peaks and in dips. Those at the Fermi level are averaged over about 0.1 eV, so beside a steep edge they take in its tail.", "The d shell of Sc is wide enough to take in part of the neighbours' states, so its weight in the filled states and at the Fermi level can be too high."], "caution": "Some of these results are doubtful; see the notes after them.", "values": {"filled_shells": {"Sc 3d": {"electrons_per_atom": 2.1, "centre_eV": -1.56, "lower_mark_eV": -3.2, "upper_mark_eV": -0.2}, "Ni 3d": {"electrons_per_atom": 9.0, "centre_eV": -1.9, "lower_mark_eV": -2.5, "upper_mark_eV": -1.2}}, "states_at_the_fermi_level_per_eV_per_atom": 0.69, "mean_states_per_eV_per_atom_in_ranges_from_the_fermi_level": {"−1.5 to 0 eV": 0.62, "−0.3 to 0 eV": 0.6, "0 to 0.3 eV": 0.7, "0 to 1.5 eV": 0.67}, "shares_at_the_fermi_level_percent": {"Sc 3d": 39, "Ni 3d": 14, "the rest": 46}, "states_at_the_fermi_level_per_eV_per_atom_of_its_element": {"Sc 3d": 1.08, "Ni 3d": 0.4}}, "structure": {"cell": {"a": 3.502, "b": 10.128, "c": 8.562}, "sites": [["Sc", "4c", 0, 0.0732, 0.25], ["Mg", "8f", 0, 0.3566, 0.0561], ["Ni", "4c", 0, 0.7528, 0.25]], "relaxed_in": "r²SCAN", "starting_structure": "a guess, made by putting other elements into a known structure and scaling its cell"}, "ground_state": {"method": "r²SCAN", "program": "our DFT code", "energy_above_hull_meV_per_atom": 66, "magnetic_order": "none"}, "notes_on_the_results": {"notes": ["Within 1.5 eV of the Fermi level the density of states, per eV and atom and averaged over about 0.1 eV, is highest (1.03) at the upper end of that range. Within 1.5 eV of the Fermi level it is lowest (0.33) at +0.75 eV.", "The rest of the states lies in shells that aren't named, such as most elements' outer s, or in no orbital, as between the atoms. At the Fermi level it is so large that the named shells are a poor description. Most metals' empty p shells aren't projected on, so their neighbours' counts and shares take in part of that weight.", "The remaining notes are on the crystal's structure and ground state.", "Another structure of this formula, one from Alexandria in space group I4/mmm, lies 18 meV per atom below the crystal."]}, "run_times": {"this_property": ["Our DFT code, r²SCAN single point with density of states (8 atoms, 484 k-points, 3,200-point k-mesh for the density of states): 34 s on 16 vCPUs (Intel Xeon)."]}}